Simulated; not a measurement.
{"formula": "Rb2K2SI2", "space_group": "I4/mmm", "property": "refractive index and optical absorption", "method": {"name": "r²SCAN+rVV10 by independent particles, moved to HSE06's gap, without excitons, local fields, phonons or spin–orbit coupling", "program": "dft", "known_error": "In our tests on 54 crystals with direct gaps over 1.2 eV, it missed the refractive index measured below the gap by 3% on average, while Abbe numbers were about a quarter too high, and absorption near the edge was often only half the measured."}, "notes": ["If p, d or f levels of I form a band edge, spin–orbit coupling mixes them, which can brighten a weak or forbidden transition, though not one that parity forbids, and can shrink the spread between polarisations.", "The onsets share the error of HSE06's gap. In our tests on 150 semiconductors to which it gave 1 to 4 eV, HSE06 missed the measured gap by 0.3 eV on average, and was up to about 1 eV too narrow in ionic ones.", "The remaining notes are on the crystal's structure and ground state.", "The gap in r²SCAN+rVV10 is typically 20 to 30% too narrow, by our tests."], "structure": {"cell": {"a": 5.845, "c": 18.676}, "sites": [["Rb", "4e", 0, 0, 0.1668], ["K", "4c", 0, 0.5, 0], ["S", "2a", 0, 0, 0], ["I", "4e", 0, 0, 0.3623]], "relaxed_in": "r²SCAN+rVV10", "starting_structure": "a calculated one from the Alexandria database"}, "values": {"refractive_index_at_long_wavelengths": 1.69, "electronic_permittivity": 2.86, "refractive_index_at_589_nm": 1.75, "refractive_index_at_589_nm_by_polarisation": {"across c": 1.74, "along c": 1.77}, "birefringence_at_long_wavelengths": 0.025, "birefringence_at_589_nm": 0.027, "abbe_number": null, "onset_of_direct_absorption_at_1_per_μm_eV": 2.64, "onset_above_band_gap_eV": 0.24, "onset_of_direct_absorption_at_10_per_μm_eV": 4.96, "direct_absorption_at_589_nm_per_μm": 0, "efficiency_of_an_ideal_solar_cell_0.5_μm_thick_by_direct_absorption_percent": 9.9}, "ground_state": {"method": "r²SCAN+rVV10", "program": "dft", "energy_above_hull_meV_per_atom": 78, "magnetic_order": "none"}, "notes_on_the_results": {"notes": ["Every transition is moved up by 0.61 eV, which makes the least direct gap 2.40 eV, as in HSE06. That is also its band gap.", "The transition across r²SCAN+rVV10's least direct gap, at Γ, is weak: its Kane energy 2|p|²/m is 0.52 eV, as a mean over polarisations (0.78 across c and 0.00 along c). That is summed over the 2 transitions within about 0.03 eV of the lowest. The first transition at that point whose mean Kane energy is 1 eV or more lies 2.42 eV higher.", "Some polarisation reaches 1 per μm at 2.48 eV, and at 2.81 eV all of them do, a spread of 0.33 eV. By axis, it is first reached at 2.48 eV across c and 2.81 eV along c.", "Up to 9 eV, the mean ε₂, smoothed by 0.1 eV, has peaks of 3.6 at 6.7 eV and 4.0 at 7.6 eV.", "The mean index rises by 0.0596 from 656 to 486 nm, for an Abbe number of 12.6, which doesn't count, since the crystal absorbs at or near those wavelengths.", "Sunlight (AM1.5G) offers 7.5 mA/cm² above the band gap of 2.40 eV, of which a film 500 nm thick on a mirror, with no reflection at its front, absorbs 5.1. With only the radiative loss of a perfect absorber with that gap, a film's efficiency would be 9.9%."]}, "run_times": {"this_property": ["HSE06 single point with band energies (7 atoms, 32 k-points, bands at 1 k-point): 6 s on 16 vCPUs (AMD EPYC).", "r²SCAN+rVV10 single point with independent-particle optics (7 atoms, 75 k-points, 91 bands, k·p interpolation between the k-points): 53 s on 4 vCPUs (Intel Xeon).", "r²SCAN+rVV10 single point with independent-particle optics (7 atoms, 75 k-points, 1 k-point for the optics, 17 empty bands): 35 s on 4 vCPUs (Intel Xeon).", "Together these used 7.5 vCPU-minutes."]}}